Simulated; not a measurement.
{"formula": "Cu2Cr3TiSe8", "space_group": "R-3m", "property": "magnetic ground state among collinear orders", "method": {"name": "r²SCAN", "program": "dft", "known_error": "On metals of V to Ni other than oxides and halides in our tests, it told rightly whether a magnet has a net moment or is an antiferromagnet in 82 of 96, made strong magnets' net moments 14% too large on average, and gave moments to 13 of 22 that have no magnetic order. Its competing phases and elements may have used any of our builds. Put on one zero, their energies agreed within 0.13 meV per atom in nine of ten, but about one magnetic run in fifty ended in another state."}, "notes": ["The moments are spins alone, and a site's is that within a sphere whose radius is about 0.4 of its atom's shortest bond.", "A label such as Se1 counts that element's sites, in the structure's order.", "The polarisation is averaged over about 0.1 eV.", "Moments that are too large can reverse the polarisation's sign, as they do in iron.", "In our tests r²SCAN made most magnetic metals' net moments too large, a few by over half. A weak moment can be several times too large, and even a large one may not be real.", "Without a U, r²SCAN can turn an insulating sulfide or selenide with moments into a metal, as r²SCAN did GaV₄S₈ in our tests, though most such metals had no gap in HSE06 either."], "caution": "Some of these results are doubtful; see the notes after them.", "structure": {"cell": {"a": 7.433, "c": 17.768}, "sites": [["Cu", "6c", 0, 0, 0.3753], ["Cr", "9d", 0.5, 0, 0.5], ["Ti", "3a", 0, 0, 0], ["Se", "6c", 0, 0, 0.2422], ["Se", "18h", 0.1591, 0.8409, 0.0862]], "relaxed_in": "r²SCAN", "starting_structure": "a calculated one from the Materials Project"}, "values": {"magnetic_order": "ferromagnetic", "kind_of_order_is_decided_in_this_method": false, "net_moment_μB_per_formula_unit": 8.39, "magnetisation_T": 0.34, "site_moments_μB": {"Cu": -0.09, "Cr": 2.89, "Ti": 0.06, "Se1": -0.12, "Se2": -0.09}, "spin_polarisation_at_fermi_level_percent": 54, "list_of_orders": [{"order": "parallel spins", "energy_meV_per_magnetic_atom": 0}, {"order": "spins opposed in none of the Cr–Cr pairs at 3.72 Å, all at 6.30 Å and none at 6.44 Å", "energy_meV_per_magnetic_atom": 1.8}, {"order": "spins opposed in 1/3 of the Cr–Cr pairs at 3.72 Å, 1/6 at 6.30 Å and 2/3 at 6.44 Å", "energy_meV_per_magnetic_atom": 18.0}, {"order": "spins opposed in 1/3 of the Cr–Cr pairs at 3.72 Å, 1/3 at 6.30 Å and 2/3 at 6.44 Å", "energy_meV_per_magnetic_atom": 18.3}]}, "ground_state": {"method": "r²SCAN", "program": "dft", "energy_above_hull_meV_per_atom": 2}, "notes_on_the_results": {"notes": ["By their coarse meshes of k-points, the list's energies can be several meV off.", "The magnetic order is undecided, since the lowest states are too close to rank with confidence. One of them has opposed spins and no net moment, and the values are for another.", "This is the lowest state found from nine collinear starts. The list's distances and energies, per Cr, are from rougher runs with fewer k-points, on the structure relaxed from parallel spins. With the full k-points, and relaxed only where that promised a gain, the best other state lies 0.8 meV per Cr higher. The list leaves out further states, from +36 up."]}}